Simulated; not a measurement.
{"title": "Selective deposition: a molecule's loss from a full layer of EtOH [ethanol] on bare Co(0001), by H₂ [hydrogen]", "notation": "A star marks what is bound to the surface. Where an atom or a bond is called the face's, it may be the layer's.", "scope": "Only a few sorts of loss were searched, and “the by-product” is whatever leaves the layer. The co-reactant has to react within the layer. Any that splits elsewhere on the metal and diffuses in is left out. No other isomer of what leaves was searched.", "series": [{"series": "Selective deposition: a molecule's loss from a layer of EtOH [ethanol] on each surface, by H₂ [hydrogen]", "what_changes": "the surface"}, {"series": "Selective deposition: a molecule's loss from a layer of each inhibitor on bare Co(0001), by H₂ [hydrogen]", "what_changes": "the inhibitor"}, {"series": "Selective deposition: a molecule's loss from a layer of EtOH [ethanol] on bare Co(0001), by each co-reactant", "what_changes": "the co-reactant"}], "method": {"slab": "The slab was cut from the bulk crystal, with 4 atomic layers. The lowest 2 are held at the bulk's places. Its pattern was then repeated in a wider cell. It carries a layer of C₂H₅O from EtOH, held by O–Co bonds (EtOH → C₂H₅O* + ½ H₂), with 8 in the cell, or 5.4 per nm². Learned potentials proposed that packing, and it's full by our own criterion. For each sort of loss up to three molecules were tried, from the half that the potential finds better held (or the nearest pairs, for a disulfide), and the easiest is given. A weaker one may go sooner, and the last ones later. For this record DFT relaxed all but the 56 held atoms of the slab's 176 (Co₁₁₂C₁₆H₄₀O₈), in a periodic cell of 13.03 by 13.03 Å at 120° (1.47 nm²) that is 27.5 Å high.", "dft": "Plane-wave PAW DFT in our DFT code, with a cutoff of 540 eV (around which the plane waves fade out), a 2×2 mesh of k-points shifted from Γ by 0.5 and 0.5 of a step, Gaussian smearing of 0.2 eV and a dipole correction. Each gas is one molecule in a box, at the same cutoff. Structures were converged on r²SCAN+rVV10's own forces, to 0.03 eV/Å unless a doubt says otherwise, by our optimiser, in which a learned potential only chooses the next point. Each energy is then a single point with a search for lower electronic states, magnetic ones included. That search keeps the slab's magnetic order.", "search_for_poses": "The bound state is the lowest unreacted one that the searches for reactions met, so only places near the reacting sites were tried.", "search_for_reactions": "The sorts of reaction were chosen by rule, from the molecule's groups and the face's sites. Each was searched with the potential PET-MAD (PET-MAD-S 1.6, learned from r²SCAN without spin), with D3(BJ) added, from many docked starts at a few sites of each kind, by climbing from half-made bonds and by driving them. DFT followed the likeliest paths of the likeliest sorts, going by their tops and by how firmly their products are held. A product is its own path's, and a lower one may lie at another site. A saddle has a negative curvature in DFT, and was followed down on both sides. No barrier was searched for between the gas, the bound state and a path's own start. A lower path, or another reaction altogether, may exist.", "states": "All of these are r²SCAN+rVV10's, unless a key names another method. An atom's number is its place in the cell, and a bonded neighbour is any atom within about 1.3 times the sum of the covalent radii, which at a saddle can be a mere contact. Energies count from the surface before the step, with any arriving gas far away. An imaginary wavenumber is from DFT's curvature along a direction that the optimiser's model gave, so its size is a lower limit. Atoms' moments are Hirshfeld's. Where a molecule has no bound empty level, its LUMO is a state of its box. A d band's centre is taken from 10 eV below the Fermi level to 5 eV above. The dipole is the whole cell's, and is positive where its positive end is on top. Lists of vibrations hold the other atoms still, and so can give a smaller imaginary one. Positions are those of the molecule and the atoms that hold it, with the vacuum along +z."}, "known_errors": ["This method's transition states missed our check against measurements: r²SCAN+rVV10 put 18 of 19, mostly of small molecules on silicon and metals, lower against the gas than experiments do, and was off by 0.38 eV on average (76% of their mean size, or 3.7 decades in a rate at 250 °C), and rev-vdW-DF2 by 0.30 eV (59%). A second check judged r²SCAN+rVV10's mean errors by pass marks that we fixed beforehand. Its measurements are mostly of small molecules, and its desorptions mostly of weakly bound ones, near 200 K. The 55 free-energy barriers to desorption from metals were 22% off, mostly too high, which passes, but is no better than guessing one value for all (rev-vdW-DF2 was 30% off, mostly too low, and misses). Without Au and Ag r²SCAN+rVV10's error is 32%, which would miss. The 31 on bare oxides and graphite were 18% off, which passes (rev-vdW-DF2 was 29% off, and misses). The 20 prefactors of desorption were 1.5 decades off, mostly too high, which only just passes, but is no better than guessing one value for all. The 16 free-energy barriers to a first reaction on metals were 26% off, mostly too low, which misses (rev-vdW-DF2 was 26% off, mostly too low, and misses). The 14 free-energy barriers to a layer's decomposition on metals were 51% off, mostly too high, which misses, and is no better than guessing one value for all (rev-vdW-DF2 was 50% off, and misses). The worst was four times too high, in a perfect layer that left its fragments no free site, and 3 more layers gave no value. The 10 chances that a precursor reacts at a collision were 4.2 decades off, too high in 8, which misses, and is no better than guessing one value for all (rev-vdW-DF2 was 4.0 decades off, too high in 8, and misses). About half of those references are our estimates from the dose that saturates a face, whereas the calculation is for its best site. The 12 chances that H₂ or CH₄ reacts at a collision with a metal were 1.6 decades off, too high in 12, which passes (rev-vdW-DF2 was 1.0 decades off, too high in 10, and passes). The 43 full layers' densities were 27% off, which misses. On metals the outcome was right for 42 of 43 molecules that react on heating, and 18 of 27 that leave whole, which misses. Another 5 of its slowest cases hadn't ended. No rate was checked for a precursor of Mo, Ru or Hf, on a native oxide, or for any precursor on a layer.", "Four cases with cobalt's spin, three of them on its oxide, were repeated in VASP as r²SCAN+rVV10 single points. Of their 14 energies, 12 agree within 0.03 eV (by 1% of their mean size, on average). The other two are 0.4 and 1.1 eV higher in VASP (32% and 24%), which kept another spin in the first, and probably another electronic state in the second. Two repeats on the metal didn't finish.", "Outside the rates, energies are electronic ones, extrapolated to no smearing, with no zero-point, thermal or entropy terms and no spin–orbit coupling. They hold for this slab and coverage, and the slab's size wasn't varied for this case.", "The layer is one small, perfect patch, and its neighbours' rearranging adds noise to every energy. A molecule beside a gap, a step or an earlier loss may go much sooner. One that has made further bonds to the face or to its neighbours, which this layer leaves out, may go much later.", "These are calculated steps on ideal slabs, and no forecast of whether or where a film grows, even where the methods agree. A rule that we built on such steps called 22 of 50 published cases of selective deposition rightly (44%), where always saying “no selectivity” gets 25."], "doubts": ["Some of these results are doubtful; see the notes after them."], "binding": {"value": {"quantity": "adsorption energy, which is negative where it binds. With its sign turned it's the barrier to desorption, if none lies in the way of adsorption"}, "held_by": "2 bonds between its H and the face's Co", "shortest_distances_Å": {"its H to the face's Co": 1.59}, "its_most_stretched_bond": "H–H, by 21%", "states": {"the surface alone": {"bonded_neighbours_Å": {"Co102": "9 Co at 2.33 to 2.52"}, "bader_charges_e": {"Co102": -0.01}, "moments_muB": {"cell": 202.62, "Co102": 1.82}, "work_function_eV": 2.88, "d_band_centres_from_the_fermi_level_eV": {"Co102": -1.92}, "cell's_moment_by_method_muB": {"r²SCAN+rVV10": 202.6, "rev-vdW-DF2": 187.5, "optB88-vdW": 186.6, "RPBE": 189.8}, "dipole_e_Å": 1.84}, "the free molecule": {"bonded_neighbours_Å": {"H177": "H178 0.74", "H178": "H177 0.74"}, "bader_charges_e": {"H177": 0.0, "H178": 0.0}, "homo_lumo_gap_eV": {"r²SCAN+rVV10": 10.91}}, "the bound molecule": {"bonded_neighbours_Å": {"Co102": "H178 1.59, H177 1.60, 9 Co at 2.39 to 2.53", "H177": "H178 0.90, Co102 1.60", "H178": "H177 0.90, Co102 1.59"}, "bader_charges_e": {"Co102": -0.02, "H177": -0.08, "H178": -0.05, "sum over the atoms from the gas": -0.12}, "moments_muB": {"cell": 202.46, "Co102": 1.41, "H177": -0.02, "H178": -0.02}, "work_function_eV": 2.88, "dipole_e_Å": 1.85}}, "vibrations": {"method": "r²SCAN+rVV10, harmonic, with imaginary wavenumbers written as negative", "moving_atoms": "H2", "zero_point_energy_less_the_reactants_eV": 0.11, "wavenumbers_per_cm": [2416, 1744, 875, 518, 393, 256]}, "positions_Å": "Co102 -1.44 11.58 11.99; H177 -1.80 11.61 13.55; H178 -0.92 11.48 13.49"}, "reactions": [{"sort": "the group's replacement by the co-reactant", "equation": "C₂H₅O* + H₂ → EtOH + H*", "reacting_bonds": {"where_the_path's_search_began": "at a Co atom bonded to nine Co, for the third molecule that was tried", "bonds_to_form": ["H178–O171"], "bonds_to_break": ["H177–H178"], "pairs_that_the_search_drew_together": ["H177–Co102"], "bonds_free_to_break_or_stay": ["O171–Co88", "O171–Co91", "O171–Co106"]}, "outcome": "One saddle was found on the path.", "values": [{"quantity": "barrier, from the bound molecule to the highest saddle"}, {"quantity": "energy of the highest saddle, from the reactants apart", "eV": {"optB88-vdW": 0.63, "rev-vdW-DF2": 0.56, "RPBE": 0.69}}, {"quantity": "reaction energy with all the products on the surface, from the reactants apart", "eV": {"r²SCAN+rVV10": -0.41, "optB88-vdW": -0.23, "rev-vdW-DF2": -0.3, "RPBE": -0.42}}, {"quantity": "reaction energy with the by-product in the gas, from the reactants apart", "eV": {"r²SCAN+rVV10": 0.18, "optB88-vdW": 0.36, "rev-vdW-DF2": 0.16, "RPBE": -0.98}}, {"quantity": "desorption energy of the by-product, which includes the surface's relaxation afterwards, with no barrier searched for"}], "states": [{"state": "the path's start", "is": "a minimum", "energy_eV": -0.06, "lengths_Å": {"H178–O171": 2.64, "H177–H178": 0.9, "H177–Co102": 1.6, "O171–Co88": 2.0, "O171–Co91": 2.0, "O171–Co106": 2.02}, "bonded_neighbours_Å": {"Co88": "O171 2.00, 9 Co at 2.40 to 2.50", "Co91": "O171 2.00, 9 Co at 2.40 to 2.55", "Co102": "H178 1.59, H177 1.60, 9 Co at 2.39 to 2.53", "Co106": "O171 2.02, 9 Co at 2.38 to 2.53", "O171": "C170 1.42, Co91 2.00, Co88 2.00, Co106 2.02", "H177": "H178 0.90, Co102 1.60", "H178": "H177 0.90, Co102 1.59"}, "bader_charges_e": {"Co88": 0.2, "Co91": 0.19, "Co102": -0.02, "Co106": 0.2, "O171": -1.18, "H177": -0.08, "H178": -0.05, "sum over the atoms from the gas": -0.12}, "moments_muB": {"cell": 202.46, "Co88": 1.86, "Co91": 1.84, "Co102": 1.41, "Co106": 1.87, "O171": 0.1, "H177": -0.02, "H178": -0.02}, "work_function_eV": 2.88, "dipole_e_Å": 1.85, "other_bonds_since_the_reactants": "Co102–H178 formed"}, {"state": "the saddle", "is": "a saddle", "lengths_Å": {"H178–O171": 1.29, "H177–H178": 1.0, "H177–Co102": 1.65, "O171–Co88": 2.09, "O171–Co91": 2.96, "O171–Co106": 2.08}, "angles_deg": {"H177–H178–O171": 168, "Co88–O171–H178": 89, "Co91–O171–H178": 139, "Co106–O171–H178": 99}, "imaginary_wavenumber_per_cm": 976, "bonded_neighbours_Å": {"Co88": "O171 2.09, 9 Co at 2.39 to 2.54", "Co91": "9 Co at 2.34 to 2.50", "Co102": "H177 1.65, 9 Co at 2.35 to 2.58", "Co106": "O171 2.08, 9 Co at 2.39 to 2.58", "O171": "C170 1.43, Co106 2.08, Co88 2.09", "H177": "H178 1.00, Co102 1.65", "H178": "H177 1.00"}, "bader_charges_e": {"Co88": 0.16, "Co91": 0.0, "Co102": 0.05, "Co106": 0.17, "O171": -1.15, "H177": -0.33, "H178": 0.37}, "moments_muB": {"cell": 202.6, "Co88": 1.83, "Co91": 1.84, "Co102": 1.63, "Co106": 1.85, "O171": 0.04, "H177": 0.0, "H178": 0.0}, "work_function_eV": 2.91, "dipole_e_Å": 1.82}, {"state": "the path's end", "is": "a minimum", "energy_eV": -0.41, "lengths_Å": {"H178–O171": 0.97, "H177–H178": 2.13, "H177–Co102": 1.73, "O171–Co88": 2.23, "O171–Co91": 3.48, "O171–Co106": 3.41}, "bonded_neighbours_Å": {"Co88": "9 Co at 2.42 to 2.49", "Co91": "9 Co at 2.35 to 2.50", "Co102": "H177 1.73, 9 Co at 2.37 to 2.53", "Co106": "9 Co at 2.36 to 2.47", "O171": "H178 0.97, C170 1.44", "H177": "Co102 1.73, Co97 1.79, Co98 1.80", "H178": "O171 0.97"}, "bader_charges_e": {"Co88": 0.15, "Co91": -0.02, "Co102": 0.07, "Co106": -0.04, "O171": -1.14, "H177": -0.41, "H178": 0.57}, "moments_muB": {"cell": 202.71, "Co88": 1.83, "Co91": 1.83, "Co102": 1.77, "Co106": 1.84, "O171": 0.0, "H177": 0.01, "H178": 0.0}, "work_function_eV": 2.86, "dipole_e_Å": 1.86, "other_bonds_since_the_reactants": "Co97–H177 and Co98–H177 formed"}, {"state": "the surface after the step", "is": "a minimum", "lengths_Å": {"H177–Co102": 1.72}, "bonded_neighbours_Å": {"Co88": "9 Co at 2.38 to 2.46", "Co91": "9 Co at 2.36 to 2.50", "Co102": "H177 1.72, 9 Co at 2.39 to 2.54", "Co106": "9 Co at 2.38 to 2.45", "H177": "Co102 1.72, Co98 1.77, Co97 1.78"}, "bader_charges_e": {"Co88": -0.03, "Co91": -0.03, "Co102": 0.09, "Co106": -0.04, "H177": -0.38}, "moments_muB": {"cell": 202.78, "Co88": 1.82, "Co91": 1.82, "Co102": 1.78, "Co106": 1.84, "H177": 0.01}, "work_function_eV": 3.06, "cell's_moment_by_method_muB": {"r²SCAN+rVV10": 202.8, "rev-vdW-DF2": 187.3, "optB88-vdW": 186.4, "RPBE": 189.6}, "dipole_e_Å": 1.7, "other_bonds_since_the_reactants": "Co97–H177 and Co98–H177 formed"}, {"state": "the leaving gas", "is": "a molecule of C₂H₆O", "lengths_Å": {"H178–O171": 0.96}, "bonded_neighbours_Å": {"O171": "H178 0.96, C170 1.43", "H178": "O171 0.96"}, "bader_charges_e": {"O171": -1.11, "H178": 0.56}, "homo_lumo_gap_eV": {"r²SCAN+rVV10": 6.35}}], "vibrations_at_its_top": {"method": "r²SCAN+rVV10, harmonic, with imaginary wavenumbers written as negative", "moving_atoms": "C2H7O", "zero_point_energy_less_the_reactants_eV": 0.05, "wavenumbers_per_cm": [3092, 3085, 3008, 3001, 2963, 1648, 1491, 1471, 1466, 1441, 1382, 1361, 1286, 1165, 1108, 1048, 1009, 913, 870, 802, 482, 369, 319, 255, 204, 175, 140, 102, 69, -975]}, "positions_Å": {"the saddle": "Co88 -1.83 9.10 12.06; Co91 0.05 7.53 11.90; Co102 -1.48 11.61 11.94; Co106 0.48 9.94 12.07; C169 -1.75 8.86 15.76; C170 -0.49 8.97 14.93; O171 -0.73 9.71 13.74; H172 -2.11 9.85 16.06; H173 -1.57 8.27 16.66; H174 -2.53 8.37 15.17; H175 0.31 9.46 15.50; H176 -0.13 7.97 14.64; H177 -1.94 11.63 13.53; H178 -1.35 10.84 13.70", "the surface after the step": "Co88 -1.83 9.14 11.95; Co91 0.03 7.57 11.94; Co97 -3.68 10.75 12.10; Co98 -3.21 13.20 12.08; Co102 -1.41 11.53 11.97; Co106 0.47 9.96 11.94; H177 -2.68 11.83 13.08"}}], "notes_on_the_results": {"doubts": ["The layer is crowded, in that its weakest molecule gains 0.6 eV less than a lone one in r²SCAN+rVV10. Any one molecule's loss can relieve that, so a fast loss may only thin the layer.", "The bound molecule has a bond far longer than in the gas (H–H, by 21%), so it's only loosely called whole."]}, "run_times": ["r²SCAN+rVV10 relaxation in our DFT code, with the learned potential PET-MAD choosing the steps, 6 runs (169 to 178 atoms): 719 to 2,128 s each on 32 vCPUs (AMD EPYC, Intel Xeon).", "r²SCAN+rVV10 single point in our DFT code, with a search for lower electronic states, 9 runs (169 to 178 atoms): 420 to 1,579 s each on 32 vCPUs (AMD EPYC, Intel Xeon).", "r²SCAN+rVV10 relaxation of a molecule in our DFT code, with the learned potential PET-MAD choosing the steps, 2 runs (2 to 9 atoms): 13 to 32 s each on 8 vCPUs (AMD EPYC).", "r²SCAN+rVV10 single point of a molecule in our DFT code, with a search for lower electronic states, 2 runs (2 to 9 atoms): 18 to 75 s each on 8 vCPUs (AMD EPYC, Intel Xeon).", "search for the step's paths with the learned potential PET-MAD and D3(BJ) (178 atoms): 7,219 s on 32 vCPUs (AMD EPYC).", "r²SCAN+rVV10 search for saddles and their ends in our DFT code, with the learned potential PET-MAD choosing the steps (178 atoms): 11,511 s on 32 vCPUs (Intel Xeon).", "anneals by molecular dynamics, and relaxations with a learned potential, and not DFT (169 atoms): 78 s on one shared H100.", "rev-vdW-DF2 single point of a molecule in our DFT code, with a search for lower electronic states, 2 runs (2 to 9 atoms): 10 to 16 s each on 8 vCPUs (AMD EPYC).", "optB88-vdW single point of a molecule in our DFT code, with a search for lower electronic states, 2 runs (2 to 9 atoms): 10 to 86 s each on 8 vCPUs (AMD EPYC, Intel Xeon).", "RPBE single point of a molecule in our DFT code, with a search for lower electronic states, 2 runs (2 to 9 atoms): 6 to 48 s each on 8 vCPUs (AMD EPYC, Intel Xeon).", "rev-vdW-DF2 single point in our DFT code, with a search for lower electronic states (176 atoms): 320 s on 32 vCPUs (Intel Xeon).", "optB88-vdW single point in our DFT code, with a search for lower electronic states (176 atoms): 739 s on 32 vCPUs (Intel Xeon).", "RPBE single point in our DFT code, with a search for lower electronic states (176 atoms): 818 s on 32 vCPUs (Intel Xeon).", "rev-vdW-DF2 single points on 4 structures in our DFT code, with a search for lower electronic states (178 atoms): 2,079 s on 32 vCPUs (Intel Xeon).", "optB88-vdW single points on 4 structures in our DFT code, with a search for lower electronic states (178 atoms): 2,229 s on 32 vCPUs (Intel Xeon).", "RPBE single points on 4 structures in our DFT code, with a search for lower electronic states (178 atoms): 6,221 s on 32 vCPUs (Intel Xeon).", "r²SCAN+rVV10 force constants by finite differences in our DFT code, 5 runs (169 to 178 atoms): 2,795 to 12,718 s each on 32 vCPUs (AMD EPYC, Intel Xeon).", "r²SCAN+rVV10 force constants by finite differences in our DFT code, 2 runs (2 to 9 atoms): 25 to 340 s each on 8 vCPUs (AMD EPYC, Intel Xeon)."]}